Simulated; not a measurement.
{"formula": "B4H10", "space_group": "P2_1/c", "property": "relaxed structure and formation energy", "method": {"name": "r²SCAN+rVV10", "program": "dft", "known_error": "On molecular and organic crystals with hydrogen in our tests, none with a Hubbard U, it put 14 formation energies 0.1 eV per atom below their measured enthalpies, and made volumes 5% too small, on average. Its competing phases and elements may have used any of our builds. Put on one zero, their energies agreed within 0.13 meV per atom in nine of ten, but about one magnetic run in fifty ended in another state."}, "notes": ["The hull is built from a list of measured and predicted phases of these elements, in the same method. Most of those were relaxed by a learned potential and then loosely by DFT, which in a few left the potential's cell as it was.", "The formation energy leaves out zero-point energy, which matters with so much hydrogen.", "The cohesive energy is relative to free atoms, and not to free molecules.", "A label such as B1 counts that element's sites, in the structure's order.", "The formation energy is relative to α-rhombohedral B and H₂ molecules.", "Our list of phases has no other structure of this formula, so none was compared.", "In a crystal of molecules, the gap in r²SCAN+rVV10 was typically 35 to 45% narrower than by G₀W₀ in our tests."], "structure": {"cell": {"a": 5.64, "b": 9.886, "c": 8.805, "beta": 112.58}, "sites": [["B", "4e", 0.0694, 0.2083, 0.3918], ["B", "4e", 0.09, 0.5857, 0.2716], ["B", "4e", 0.2509, 0.7318, 0.2689], ["B", "4e", 0.3975, 0.5708, 0.2473], ["H", "4e", 0.0498, 0.565, 0.392], ["H", "4e", 0.0901, 0.1844, 0.5294], ["H", "4e", 0.1124, 0.0734, 0.3561], ["H", "4e", 0.1373, 0.7009, 0.6389], ["H", "4e", 0.192, 0.0156, 0.7336], ["H", "4e", 0.2351, 0.2275, 0.8733], ["H", "4e", 0.3073, 0.6994, 0.8877], ["H", "4e", 0.399, 0.5408, 0.1159], ["H", "4e", 0.4287, 0.0343, 0.1324], ["H", "4e", 0.442, 0.7096, 0.231]], "relaxed_in": "r²SCAN+rVV10", "before_relaxation": {"source": "a calculated one from the Materials Project", "space_group": "P2_1/c", "cell": {"a": 5.799, "b": 10.088, "c": 9.045, "beta": 111.61}, "sites": [["B", "4e", 0.0581, 0.2027, 0.3829], ["B", "4e", 0.103, 0.5865, 0.2782], ["B", "4e", 0.2508, 0.7313, 0.2694], ["B", "4e", 0.3976, 0.5751, 0.2464], ["H", "4e", 0.0676, 0.5675, 0.3973], ["H", "4e", 0.0734, 0.1765, 0.5151], ["H", "4e", 0.0936, 0.0712, 0.3422], ["H", "4e", 0.1358, 0.7046, 0.6439], ["H", "4e", 0.2056, 0.0122, 0.7425], ["H", "4e", 0.2222, 0.236, 0.866], ["H", "4e", 0.3044, 0.7003, 0.8834], ["H", "4e", 0.3919, 0.5458, 0.1169], ["H", "4e", 0.4287, 0.0417, 0.1405], ["H", "4e", 0.4346, 0.7117, 0.2291]]}}, "values": {"formation_energy_eV_per_atom": -0.055, "energy_above_hull_meV_per_atom": 7, "cohesive_energy_eV_per_atom": 3.52, "band_gap_eV": 6.37, "gap_is_direct": false, "least_direct_gap_eV": 6.49, "density_g_per_cm3": 0.78, "volume_Å3_per_atom": 8.09, "magnetic_order": "none", "dimensions_of_bonding": 0, "is_polar": false, "nearest_neighbours_Å": {"B–H": 1.18}, "neighbours": {"B1 and B4": "4 H (2 at 1.19 to 1.20 and 2 at 1.41 Å) and 2 B at 1.83 to 1.84 Å (B–B–B 56°)", "B2 and B3": "3 H at 1.18 to 1.26 Å and 3 B at 1.71 to 1.84 Å", "H1, H2, H6, H7, H8 and H9": "1 B at 1.18 to 1.20 Å", "H3, H4, H5 and H10": "2 B at 1.26 to 1.41 Å (86 to 87° apart)"}, "lowest_mixture_of_other_formulas": [{"formula": "B10H14", "space_group": "P2/c", "share_of_atoms": 0.686, "formation_energy_eV_per_atom": -0.088, "structure_is_from": "the Materials Project"}, {"formula": "H2", "space_group": "I4/mmm", "share_of_atoms": 0.314, "formation_energy_eV_per_atom": -0.004, "structure_is_from": "the Materials Project"}], "energy_above_that_mixture_meV_per_atom": 7}, "measured": ["Measured on B4H10 (phase not stated): density 0.7 g/cm³ (solid)."], "notes_on_the_results": {"notes": ["DFT reaches this structure both by itself and after a learned potential has taken the relaxation's first steps. No distortion of lower symmetry was looked for, except any that an order of spins or orbitals brings, so the crystal may be unstable against one.", "Through their 4 H, B1 and B4 each share corners with 2 B (B–H–B 86 to 87°). Through their 3 H, B2 and B3 each share corners with 2 B (B–H–B 86 to 87°).", "The strongest bonds, judged by their lengths, form separate B₄H₁₀ groups, and the shortest contact between those is H–H at 2.36 Å. Between atoms other than H it is B–B at 3.83 Å.", "The relaxed crystal is itself among the listed phases, one from the Materials Project, and the Materials Project or the COD lists a sample in its space group.", "No moments survive from a start with parallel spins.", "The band gap is indirect, from the zone-boundary point k = (0.5, 0, 0) to Γ. The least direct gap lies at Γ. Here k is in the reciprocal axes of the conventional cell."]}, "run_times": {"relaxation_and_ground_state": ["The learned potential PET-MAD, first guess at the structure, which DFT may not use (56 atoms): 21 s on 4 vCPUs (AMD EPYC).", "r²SCAN+rVV10 single point, 2 runs (56 atoms, 20 k-points, spin-polarised): 9 to 12 s each on 16 vCPUs (AMD EPYC).", "r²SCAN+rVV10 relaxation, 4 runs (56 atoms): from 6 s (12 k-points, 2 steps) to 17 s (20 k-points, 11 steps) on 16 vCPUs (AMD EPYC), summing to 48 s.", "r²SCAN+rVV10 single point with band energies, 2 runs (56 atoms, 24 k-points): 8 s (bands at 79 k-points) and 9 s (bands at 10 k-points) on 16 vCPUs (AMD EPYC).", "Together these used 24 vCPU-minutes."]}}